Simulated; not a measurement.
{"formula": "La4Ti3O12", "space_group": "R-3", "property": "electronic permittivity and Born charges", "method": {"name": "HSE06 perturbation theory, with the ions held, on the structure from r²SCAN", "program": "dft", "known_error": "In our tests of HSE06 on 19 crystals without moments, the electronic permittivity was typically 2% from the measured one, and at worst 35% too low."}, "notes": ["The indices and the reflectance, at normal incidence, hold well below the gap and above the vibrations, and the polarisability is by Clausius and Mossotti's relation. A single permittivity is a mean over directions, and the single index and the reflectance follow from the mean electronic permittivity. The principal indices are listed lowest first, and the birefringence is their spread.", "Tensors have x along a and y in the plane of a and b, and a Born tensor is that of the atom at its site's listed position, with a row for each direction of the field. An element's sites are numbered in the structure's order.", "The structure's stability wasn't tested in HSE06.", "The remaining notes are on the crystal's structure and ground state.", "In a wide-gap oxide of Ti, V, Nb, Ta, Mo or W, the gap in r²SCAN is typically 0 to 15% below the measured edge of absorption, by our tests."], "structure": {"cell": {"a": 5.562, "c": 26.213}, "sites": [["La", "6c", 0, 0, 0.134], ["La", "6c", 0, 0, 0.2877], ["Ti", "3a", 0, 0, 0], ["Ti", "6c", 0, 0, 0.4245], ["O", "18f", -0.0011, 0.4408, 0.2921], ["O", "18f", 0.0056, 0.5697, 0.8778]], "relaxed_in": "r²SCAN", "starting_structure": "a measured one from the Crystallography Open Database"}, "values": {"electronic_permittivity": 5.05, "refractive_index": 2.25, "principal_refractive_indices": [2.156, 2.292, 2.292], "birefringence": 0.136, "reflectance_below_the_gap": 0.148, "electronic_polarisability_Å3_per_formula_unit": 32.1, "electronic_permittivity_tensor": [[5.25, 0, 0], [0, 5.25, 0], [0, 0, 4.65]], "born_charges_e": [{"site": "La1", "mean": 4.57, "tensor": [[4.52, 0.2, 0], [-0.2, 4.52, 0], [0, 0, 4.67]]}, {"site": "La2", "mean": 4.15, "tensor": [[4.49, -0.15, 0], [0.15, 4.49, 0], [0, 0, 3.48]]}, {"site": "Ti1", "mean": 5.9, "tensor": [[6.25, 0.01, 0], [-0.01, 6.25, 0], [0, 0, 5.21]]}, {"site": "Ti2", "mean": 5.39, "tensor": [[5.91, -0.1, 0], [0.1, 5.91, 0], [0, 0, 4.33]]}, {"site": "O1", "mean": -2.89, "tensor": [[-3.46, -0.44, 1.03], [-0.49, -2.62, 0.5], [0.94, 0.38, -2.6]]}, {"site": "O2", "mean": -2.79, "tensor": [[-2.9, -0.62, 0.45], [-0.6, -3.04, 0.58], [0.48, 0.72, -2.43]]}]}, "ground_state": {"method": "r²SCAN", "program": "dft", "energy_above_hull_meV_per_atom": 9, "magnetic_order": "none"}, "notes_on_the_results": {"notes": ["The field's k-mesh was a little too coarse. So the response is corrected by two thirds of the change that r²SCAN shows from that mesh to a converged one, since HSE06's electronic permittivity changed by about that share in our tests. Uncorrected, its mean is 5.02."]}, "run_times": {"this_property": ["HSE06 single point (19 atoms, 16 k-points): 43 s on 16 vCPUs (Intel Xeon).", "HSE06 DFPT permittivity and Born charges with their ground state (19 atoms, 16 k-points): 6.5 min on 16 vCPUs (Intel Xeon).", "r²SCAN DFPT permittivity and Born charges with their ground state, 2 runs (19 atoms): 42 s (16 k-points) and 3.2 min (49 k-points, 64-point k-mesh for the field's response in a reduced basis) on 16 vCPUs (Intel Xeon).", "Together these used 3.0 vCPU-hours."]}}